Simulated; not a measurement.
{"formula": "Ag25Bi3O18", "space_group": "P-3", "property": "point defect", "of": {"defect": "N on O's site", "site": ["O", "6g", 0.0756, 0.1715, 0.7032]}, "method": {"name": "HSE06 supercell at one k-point, with the atoms held where r²SCAN left them after a search in PBEsol, and corrected for its size", "program": "VASP 6.6.1, with our DFT code for the band gap and the permittivities, and pydefect 0.10.1 for the correction", "known_error": "Only two deep acceptors' levels were checked, which were 0.06 and 0.13 eV deeper than measured."}, "notes": ["Only the nearest neighbours are listed, so longer bonds may be left out.", "The remaining notes are on the crystal's structure and ground state.", "r²SCAN puts Cu's and Ag's filled d levels too high, so such a compound's gap is typically 0.8 to 1.5 eV too narrow, and can close."], "caution": "Some of these results are doubtful; see the notes after them.", "values": {"host_band_gap_eV": 1.1, "stable_charges": null, "transition_levels": [{"charges": "+1/-1", "above_valence_band_eV": null, "below_conduction_band_eV": null}]}, "structure": {"cell": {"a": 11.59, "c": 6.276}, "sites": [["Ag", "1a", 0, 0, 0], ["Ag", "3e", 0.5, 0, 0], ["Ag", "3f", 0.5, 0, 0.5], ["Ag", "6g", 0.0186, 0.2676, 0.1551], ["Ag", "6g", 0.0501, 0.7439, 0.3382], ["Ag", "6g", 0.234, 0.4831, 0.7465], ["Bi", "1b", 0, 0, 0.5], ["Bi", "2d", "1/3", "2/3", 0.2315], ["O", "6g", 0.0756, 0.1715, 0.7032], ["O", "6g", 0.1564, 0.4646, 0.0556], ["O", "6g", 0.1835, 0.6742, 0.4451]], "relaxed_in": "r²SCAN", "starting_structure": "a measured one from the Crystallography Open Database"}, "ground_state": {"method": "r²SCAN", "program": "our DFT code", "energy_above_hull_meV_per_atom": 0, "magnetic_order": "none"}, "notes_on_the_results": {"notes": ["Charges from +1 to −1 were calculated, in a supercell of 92 atoms whose images lie 11.6 Å apart. There, at one mean-value k-point, away from Γ, VASP relaxed 13 defect structures with PBEsol, and then, with r²SCAN, the best at each charge that the defect held. A relaxation stops, often at its first step in the second functional, once it is predicted to gain under 4 meV more in the first or 8 meV in the second, and that gain is counted. One that runs out of steps may have up to 50 meV left. The size correction (after Kumagai and Oba) uses a static permittivity taken as 14.0 to 14.9 by axis. In our DFT code's perturbation theory with r²SCAN a polar vibration is too near zero in frequency to fix the permittivity, and that vibration is taken as real and very soft. That functional gives this crystal a direct gap of only 0.43 eV, so the permittivity is a rough one, from a coarse k-mesh that avoids the points of high symmetry. Of three sites it is on the one that is lowest at a charge of −1, by 0.55 and 0.56 eV in PBEsol. Its other charges were started only there, and on another site its levels may differ.", "VASP then ran HSE06 on two of the defect's structures and on the perfect cell, with the atoms held. Those are the states that were stable in r²SCAN or might become so, and the hybrid hasn't tested any other charge. The valence-band top is the perfect cell's highest level, moved by r²SCAN's step from its k-point to the true top, and the gap of 1.1 eV is HSE06's by our DFT code. These values leave out spin–orbit coupling, which hardly changes the ground state's gap.", "As the Fermi level rises through the gap, the defect's charge seems to go from +1 to −1. (+1/−1) isn't settled: at a charge of 0, not every starting structure settled in the search for a distortion that traps its electron. Whatever that state's energy, the charges +1 and −1 cross 0.81 eV above the valence-band top and 0.29 eV below the conduction-band bottom, so the donor level is at least that deep. The charge of −1 may not be stable at all, since the state at a charge of 0 may lie lower.", "Counting from the valence-band top, the study from r²SCAN's energies, in the same gap, has (+1/−1) unsettled at 0.91 eV.", "At a charge of −1, it has 3 Ag at 2.10 to 2.14 Å and 1 Bi at 2.26 Å, where O had 3 Ag at 2.13 to 2.54 Å and 1 Bi at 2.15 Å, and lies 0.4 Å off the site. At a charge of +1, it has 3 Ag at 2.08 to 2.13 Å and 1 Bi at 2.27 Å, where O had 3 Ag at 2.13 to 2.54 Å and 1 Bi at 2.15 Å, and lies 0.4 Å off the site.", "Not every starting structure settled in the search for a distortion that traps an electron at a charge of +1, so a lower state at a charge of 0 may have been missed.", "The remaining notes are on the crystal's structure and ground state.", "The ground state's band edges weren't searched for again with spin–orbit coupling, so its gap with that may be too wide."]}, "run_times": {"this_property": ["Our DFT code, r²SCAN single point (46 atoms, 16 k-points): 36 s on 4 vCPUs (Intel Xeon 6975P-C).", "Our DFT code, HSE06 single point with band energies (46 atoms, 9 k-points, bands at 1 k-point): 2.6 min on 32 vCPUs (AMD EPYC).", "Our DFT code, r²SCAN single point with band energies (46 atoms, 36 k-points, bands at 4 k-points): 46 s on 4 vCPUs (AMD EPYC 9R45).", "Our DFT code, r²SCAN DFPT permittivity and Born charges with their ground state (46 atoms, 16 k-points): 35 min on 16 vCPUs (AMD EPYC).", "Our DFT code, r²SCAN DFPT Γ-point phonons with their ground state (46 atoms, 16 k-points): 11 h on 16 vCPUs (AMD EPYC).", "pydefect, finite-size charge corrections, 15 runs: 2 to 4 s each on 4 vCPUs, summing to 36 s.", "Its runs, timed or not, include those on the perfect crystal, and the semilocal search for the defect's structures."]}}